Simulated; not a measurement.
{"formula": "Cu3Co3Te2O12", "space_group": "I2_13", "property": "electric field gradients and quadrupole couplings", "method": {"name": "r²SCAN+U (U = 3 eV on Cu and 2.3 eV on Co)", "program": "dft", "known_error": "In our tests on 74 crystals, none a known magnet or with a U, 83 quadrupole couplings lay typically 10% from the measured ones, but small ones can be far off, and in four salts with nearly degenerate d orbitals Fe's Mössbauer splittings were mostly 1.6 to 3 times too large."}, "notes": ["The gradients are for atoms at rest. Vzz is the tensor's principal value of largest size. A coupling is the size of eQVzz/h, for the isotope's tabulated quadrupole moment Q (Stone, IAEA, INDC(NDS)-0833, 2021). A site's number counts its element's sites in the structure's order.", "Spin–orbit coupling is left out, which can move the gradients at and beside Te. In our tests it moved some heavy elements' by next to nothing, and Bi's in Bi₂Se₃ by over half.", "The remaining notes are on the crystal's structure and ground state.", "In our tests on ten oxides and oxychlorides of divalent Cu, the gap in r²SCAN with a U missed measured ones by 0.4 eV on average, and was from 1.0 too narrow to 0.4 too wide.", "r²SCAN+U can choose the wrong magnetic order, or give one to a crystal that really has none.", "Where Cu is beyond divalent, the gap and the moments can be false: r²SCAN with a U gave both to LaCuO₃, whose films are paramagnetic metals (Wang et al., arXiv:2504.07369, 2025)."], "caution": "The crystal's structure or ground state is in some doubt; see the notes after the results.", "values": {"sites": {"Cu": {"Vzz_1e21_V_per_m2": -18.6, "asymmetry": 0.07, "Vzz_axis": "at 88° to its shortest bond (to O)", "isotope": "63Cu", "quadrupole_coupling_size_MHz": 99.1, "highest_NQR_line_MHz": 49.6}, "Co": {"Vzz_1e21_V_per_m2": 11.2, "asymmetry": 0.31, "isotope": "59Co", "quadrupole_coupling_size_MHz": 114, "highest_NQR_line_MHz": 24.2}, "Te": {"Vzz_1e21_V_per_m2": 1.82, "asymmetry": 0.07}, "O1": {"Vzz_1e21_V_per_m2": 11.3, "asymmetry": 0.47, "isotope": "17O", "quadrupole_coupling_size_MHz": 6.98, "highest_NQR_line_MHz": 2.01}, "O2": {"Vzz_1e21_V_per_m2": 10.2, "asymmetry": 0.15, "isotope": "17O", "quadrupole_coupling_size_MHz": 6.29, "highest_NQR_line_MHz": 1.88}}}, "structure": {"cell": {"a": 9.59}, "sites": [["Cu", "12b", 0.4697, 0, 0.25], ["Co", "12b", 0.9646, 0, 0.25], ["Te", "8a", 0.254, 0.254, 0.254], ["O", "24c", 0.1078, 0.3759, 0.8265], ["O", "24c", 0.114, 0.1288, 0.3328]], "relaxed_in": "r²SCAN+U (U = 3 eV on Cu and 2.3 eV on Co)", "starting_structure": "a calculated one from the Materials Project"}, "ground_state": {"method": "r²SCAN+U", "program": "dft", "energy_above_hull_meV_per_atom": 4, "magnetic_order": "ferrimagnetic"}, "notes_on_the_results": {"notes": ["Among the atoms of Cu, Vzz lies along 6 different directions.", "By Löwdin's projections, Cu's d orbitals hold 9.25 electrons, and dxy + dx²−y² − (dxz + dyz)/2 − dz² is −0.68, with z along the axis of Vzz. These counts move charge from anions to cations, so they compare only between sites with like neighbours, and to about 0.03 electron. A positive imbalance makes Vzz more positive, but uneven p orbitals, which aren't counted, often outweigh it.", "The gradients are those of the magnetic state, whose order, uneven filling of the orbitals or slight distortion can give a site a gradient or an asymmetry that the structure's symmetry forbids. Where it makes a site's atoms differ, the largest is given. Vzz runs from +1.77 to +1.82 at Te. An NQR line leaves out the hyperfine field of that order, which would split it.", "The remaining notes are on the crystal's structure and ground state.", "The electrons with a U may settle in several states, and this is the lowest that a search found in this cell."]}, "run_times": {"this_property": ["r²SCAN+U single point with electric field gradients (40 atoms, 128 k-points, spin-polarised): 5.5 min on 16 vCPUs (AMD EPYC).", "r²SCAN+U single point (40 atoms, 128 k-points, spin-polarised): 5.8 min on 16 vCPUs (AMD EPYC).", "Together these used 3.0 vCPU-hours."]}}